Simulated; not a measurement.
{"step": "Zn(C2H5)(acac)* → Zn(acac)* + C2H5*", "abbreviations": {"acac": "acetylacetonate, C5H7O2"}, "face": "Rh(111)", "about": "Part of a network of reactions for the thermal atomic layer deposition of Rh on itself. The slab was cut from the crystal at rev-vdW-DF2's lattice (a = 3.811 Å), and is 6.6 Å thick, with its lowest 50% of atoms held. In rev-vdW-DF2's tests of this slab with Cl, CO and an adatom, a finer k-mesh than the energies' moved an energy of adsorption by up to 0.01 eV (0.6%), a wider cell (where the site was the same) by 0.04 eV (2.1%), and more held layers by 0.06 eV (3.0%), where the percentages are of those energies' mean size. The clean slab has no moment in rev-vdW-DF2, but r²SCAN+rVV10 has a magnetic state that is 3 meV an atom lower, which isn't used.", "method": "Plane-wave PAW DFT in our DFT code. rev-vdW-DF2 made the structures and vibrations, from starts that learned potentials proposed, and r²SCAN+rVV10, optB88-vdW and RPBE are single points on those structures. optB88-vdW is close kin to rev-vdW-DF2, so their agreement shows little, and RPBE has no dispersion, so it binds large fragments too weakly. A star marks what is adsorbed. Each fragment is alone in its cell on a clean face, where a film that grows is crowded and rough. Energies are electronic, with no zero-point energy unless they say so. The slab is Rh100, with its lowest 50 atoms held, in a cell of 1.57 nm² by 25 Å, with a dipole correction. Its k-mesh is 2×2 shifted for structures and 3×3 for energies, which are extrapolated from a Gaussian smearing of 0.2 eV. Each energy had a search for lower electronic states. rev-vdW-DF2's also tested for a magnet, and the other methods have spin only where it found one. Wavenumbers are with the slab held still, so by the reduced mass the stretch of a bond to one of its atoms is too low, by up to about half where that atom is much the lighter. Reactants and products are each at their lowest found, and apart, from runs that aren't among those timed here. Free molecules and solids were relaxed in rev-vdW-DF2 too, in cells and meshes of their own, and each method has one cutoff for them and the slab. Atoms count as bonded within 1.22 times the sum of their covalent radii plus 0.1 Å, and hollows of different stacking aren't told apart.", "search": "The learned potential PET-MAD began 36 scans and 80 guesses with the bonds half made, and refined the lowest. Another learned potential climbed from 32 copies of the lowest tops. DFT tried 3 of the lowest paths, and a lower one may exist. Moves between sites and conformers are taken to be faster than the step. One calculator jumped between all these structures, which is the likely cause of any warning on its trajectory's energy.", "known_errors": ["Against 15 barriers of small molecules on Ru, Rh, Ir and NiAl, derived from measurements (three are those of functionals that match molecular beams, one of them RPBE), the mean absolute error was 0.41 eV (46% of the mean size) in rev-vdW-DF2, 0.50 (55%) in r²SCAN+rVV10, 0.35 (39%) in optB88-vdW and 0.16 (18%) in RPBE. On average rev-vdW-DF2 put the 7 from the gas 0.56 eV (77%) too low, the 5 splittings on the surface 0.29 eV (31%) too low and the 3 recombinations 0.28 eV (22%) too high. In rev-vdW-DF2, 29 differences between them of over 0.2 eV (0.87 on average) were 58% off, and 86% had the right sign. So rev-vdW-DF2 missed our pass mark (0.2 eV and 25%, with differences under 50% off and 85% right in sign). RPBE met it. Trends between faces are barely tested. No measured case had a halogen, a precursor or a large ligand, or was on Mo or a silicide.", "In all 26 whole reactions that were checked against tabulated enthalpies (of metal halides, carbonyls and RuO₄), all four methods put the way from the gaseous precursor to the film too far uphill, by a mean 1.6 to 1.9 eV a molecule (47% to 57% of the mean size). Their spread doesn't show this error, and how it's shared among the steps is unknown.", "A random 162 steps were searched again on PET-MAD alone, about three times as hard and from another seed. In rev-vdW-DF2 its top was over 0.1 eV lower (about 14% of a typical barrier) in 24, and that much higher in 11. Only 10 of the lower ones were converged saddles that lead to the products, and those were at most 0.5 eV lower.", "As a test of the program alone, VASP made r²SCAN+rVV10 single points on the same structures for 1099 steps of smaller fragments without spin. Its barriers differed from our DFT code's by a mean 0.004 eV (0.6% of their mean size), and by at most 0.03."], "outcome": "The top is a saddle that was converged on DFT's forces, with a negative curvature along its mode. DFT relaxations from its two sides gave the structures before and after it. Those could stop at 0.05 eV/Å, so either may be a shelf and no true minimum.", "top_above_the_reactants_eV": {"rev-vdW-DF2": 0.01, "r²SCAN+rVV10": 0.03, "optB88-vdW": 0.01, "RPBE": 0.02, "range": "0.02 eV, of values near zero (0.02 eV without RPBE)"}, "top_above_the_free_molecule_eV": {"rev-vdW-DF2": -2.35, "r²SCAN+rVV10": -2.99, "optB88-vdW": -2.36, "RPBE": 0.18, "range": "3.17 eV, 161% of their mean size (0.64 eV without RPBE)", "signs": "differ, but only by RPBE's"}, "reaction_energy_eV": {"rev-vdW-DF2": -0.16, "r²SCAN+rVV10": -0.07, "optB88-vdW": -0.17, "RPBE": -0.19, "range": "0.12 eV, 81% of their mean size (0.10 eV without RPBE)", "signs": "agree"}, "rates": {"about": "By transition-state theory, at kT/h over the highest in free energy of the top and the two sides, with no tunnelling, diffusion or count of equivalent paths. Where two fragments meet, a constant is per site, and is to be multiplied by both coverages. The adsorbate's atoms vibrate harmonically on a rigid slab, with imaginary modes and those under 50 cm⁻¹ raised to that, which understates the entropy of what is loosely bound.", "°C": [200, 300, 400], "forward": {"rev-vdW-DF2_zero_point_change_to_the_top_eV": -0.02, "rev-vdW-DF2_prefactor_over_the_top_at_300_°C_per_s": "3.9e+12", "log10_rate_constant_per_s": {"rev-vdW-DF2": [12.6, 12.6, 12.6], "r²SCAN+rVV10": [12.4, 12.4, 12.5], "optB88-vdW": [12.6, 12.6, 12.6], "RPBE": [12.6, 12.6, 12.6], "range": [0.2, 0.2, 0.1], "range_without_RPBE": [0.2, 0.2, 0.1]}}, "backward": {"rev-vdW-DF2_zero_point_change_to_the_top_eV": -0.02, "rev-vdW-DF2_prefactor_over_the_top_at_300_°C_per_s": "1.2e+12", "log10_rate_constant_per_s": {"rev-vdW-DF2": [10.4, 10.7, 10.9], "r²SCAN+rVV10": [11.1, 11.3, 11.4], "optB88-vdW": [10.3, 10.6, 10.8], "RPBE": [10.1, 10.4, 10.7], "range": [1.0, 0.9, 0.7], "range_without_RPBE": [0.8, 0.7, 0.6]}}, "from_the_gas": {"about": "Of an ideal gas that is trapped at every collision, and then either leaves or takes this step, on 15 sites a nm².", "collisions_per_site_and_s_at_10_Pa": [5800.0, 5300.0, 4900.0], "log10_chance_per_collision": {"rev-vdW-DF2": [0.0, 0.0, 0.0], "r²SCAN+rVV10": [0.0, 0.0, 0.0], "optB88-vdW": [0.0, 0.0, 0.0], "RPBE": [-9.1, -8.8, -8.5], "range": [9.1, 8.8, 8.5], "range_without_RPBE": [0.0, 0.0, 0.0]}}}, "in_rev-vdW-DF2": {"apart": {"Zn(C2H5)(acac)*": "Zn to 3 Rh; C to 1 Rh (×3); O to 1 Rh", "Zn(acac)*": "Zn to 3 Rh; C to 1 Rh (×2); O to 1 Rh", "C2H5*": "C to 1 Rh"}, "along_the_path": {"before": {"eV_against_the_top_on_the_structures_mesh": -0.02, "parting_Zn1–C2_Å": 2.32, "bonded": "Zn to 3 Rh; C to 1 Rh (×3); O to 1 Rh"}, "top": {"eV_against_the_top_on_the_structures_mesh": 0.0, "parting_Zn1–C2_Å": 2.63, "bonded": "Zn to 3 Rh; C to 1 Rh (×3); O to 1 Rh"}, "after": {"eV_against_the_top_on_the_structures_mesh": -0.04, "parting_Zn1–C2_Å": 3.08, "bonded": "Zn to 3 Rh; C to 2 Rh; H to 1 Rh; C to 1 Rh (×2); O to 1 Rh"}}, "at_the_top": {"bonds_to_the_slab_Å": {"Zn1–Rh(s)": [2.5, 2.55, 2.59], "C2–Rh(s)": [2.13], "C13–Rh(s)": [2.18], "O14–Rh(s)": [2.13], "C15–Rh(s)": [2.19]}, "own_bonds_Å": {"C2–C5": 1.52, "C9–C13": 1.52, "Zn1–O14": 2.15, "C13–O14": 1.37, "C13–C15": 1.5, "C15–C17": 1.45, "C17–C18": 1.5, "Zn1–O22": 1.95, "C17–O22": 1.28}, "bader_charge_e": -0.08, "bader_charges_e": {"Zn1": 0.87, "C2": -0.16, "C5": 0.03, "C9": 0.02, "C13": 0.5, "O14": -1.03, "C15": -0.12, "C17": 0.78, "C18": 0.01, "O22": -1.13}, "work_function_eV": {"clean": 5.42, "with_it": 4.62}, "d_band_centre_of_the_bonded_atoms_when_clean_eV": -1.77, "largest_move_of_a_slab_atom_Å": 0.29, "wavenumbers_cm-1": "78i 61 66 74 87 91 101 118 150 162 170 178 206 225 231 234 265 286 330 378 400 435 505 534 588 595 639 806 845 851 908 923 950 981 981 989 997 1084 1134 1158 1163 1185 1336 1337 1343 1351 1367 1397 1399 1407 1412 1414 1418 1444 2663 2828 2837 2897 2924 2934 2960 2984 2989 3003 3024 3035", "structure_Å": "Zn1 0.00 0.00 2.03; C2 0.47 2.58 2.25; H3 1.04 1.88 2.90; H4 1.22 3.40 2.10; C5 -0.74 3.14 2.99; H6 -1.22 3.95 2.41; H7 -1.52 2.38 3.17; H8 -0.44 3.58 3.96; C9 3.22 -2.63 3.07; H10 2.92 -2.36 4.10; H11 3.41 -3.71 3.03; H12 4.15 -2.09 2.84; C13 2.12 -2.22 2.11; O14 1.96 -0.86 2.05; C15 0.86 -3.02 2.18; H16 1.06 -4.09 2.34; C17 -0.32 -2.60 2.92; C18 -1.25 -3.66 3.45; H19 -1.09 -3.73 4.54; H20 -1.07 -4.64 2.99; H21 -2.29 -3.35 3.28; O22 -0.60 -1.40 3.25; Rh(s) 0.11 1.86 0.28; Rh(s) 1.52 -0.52 0.00; Rh(s) -1.31 -0.54 -0.03; Rh(s) 2.78 -2.84 0.13; Rh(s) 0.07 -2.90 0.13"}}, "notes": ["Whatever has over nine atoms other than H is in a wider cell than the rest. Each energy is taken against its own cell's clean slab.", "In RPBE the reactant lies above the free molecule at this structure, so that method's rates here mean little.", "No barrier was sought between the gas and its adsorbed state."], "run_times": ["a search for a fragment's poses with the learned potential PET-MAD (122 atoms): 1,194 s on 16 vCPUs (Intel Xeon).", "a search for a step's saddles with the learned potential PET-MAD (122 atoms): 2,360 s on 16 vCPUs (AMD EPYC).", "rev-vdW-DF2 search for a saddle and its ends in our DFT code, with the learned potential PET-MAD choosing the steps, 2 runs (122 atoms): 277 to 2,821 s each on 16 vCPUs (AMD EPYC).", "rev-vdW-DF2 relaxation of a slab in our DFT code (100 atoms): 59 s on 16 vCPUs (AMD EPYC).", "rev-vdW-DF2 single point on a slab in our DFT code, with a search for lower electronic states, 3 runs (100 to 122 atoms): 37 to 886 s each on 16 vCPUs (AMD EPYC).", "r²SCAN+rVV10 single point on a slab in our DFT code, with a search for lower electronic states, 2 runs (100 to 122 atoms): 352 to 499 s each on 16 vCPUs (AMD EPYC).", "optB88-vdW single point on a slab in our DFT code, with a search for lower electronic states, 2 runs (100 to 122 atoms): 75 to 128 s each on 16 vCPUs (AMD EPYC).", "RPBE single point on a slab in our DFT code, with a search for lower electronic states, 2 runs (100 to 122 atoms): 57 to 160 s each on 16 vCPUs (AMD EPYC).", "searches for saddles and their ends with a learned potential, and not DFT (122 atoms): 10 s on one shared H100.", "rev-vdW-DF2 force constants of an adsorbate by finite differences in our DFT code, 4 runs (122 atoms): 1,055 to 6,416 s each on 16 vCPUs (AMD EPYC, Intel Xeon)."]}